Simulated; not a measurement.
{"formula": "Cu2MgSiSe2S2", "space_group": "C2", "property": "band gap under pressure", "method": {"name": "r²SCAN, from cells of slightly less and more volume with the shape and atoms relaxed, at 0 K", "program": "dft", "known_error": "In our tests of r²SCAN on nine mostly stiff crystals without moments, the gap's dE/d ln V was on average 1.0 eV from the measured one and its dE/dP 7 meV per GPa, though a soft crystal's error per GPa can be many times that."}, "notes": ["The remaining notes are on the crystal's structure and ground state.", "r²SCAN puts Cu's and Ag's filled d levels too high, so such a compound's gap is typically 0.6 to 1.1 eV too narrow, and can close."], "values": {"gap_slope_with_pressure_meV_per_GPa": 70.8, "gap_slope_with_log_volume_eV": -5.19, "least_direct_gap_slope_with_log_volume_eV": -5.19, "hydrostatic_bulk_modulus_GPa": 73.4}, "structure": {"cell": {"a": 11.84, "b": 5.529, "c": 5.541, "beta": 117.09}, "sites": [["Cu", "4c", 0.2504, 0, 0.2787], ["Mg", "2a", 0, 0.5118, 0], ["Si", "2b", 0, 0.9853, 0.5], ["Se", "4c", 0.1303, 0.2221, 0.8578], ["S", "4c", 0.1239, 0.7693, 0.3985]], "relaxed_in": "r²SCAN", "starting_structure": "a calculated one from the Open Quantum Materials Database"}, "ground_state": {"method": "r²SCAN", "program": "dft", "energy_above_hull_meV_per_atom": 22, "band_gap_eV": 1.68, "magnetic_order": "none"}, "notes_on_the_results": {"notes": ["With 2% less and more volume (steps of 0.02 in ln V), and the shape and atoms relaxed, the pressure changes by +1.54 and −1.40 GPa, which is a bulk modulus of 73.4 GPa. Each 1% of volume changes a by 0.39%, b by 0.28% and c by 0.30%, and the angles too.", "The r²SCAN gap changes by +105 meV when squeezed and by −103 meV when stretched, so dE/d ln V is −5.19 eV and dE/dP is 70.8 meV per GPa.", "The gap stays direct, so the least direct gap has nearly the same slope."]}, "run_times": {"this_property": ["r²SCAN relaxation in a fixed cell, 7 runs (8 atoms, 245 k-points): from 11 s (2 steps) to 23 s (4 steps) on 16 vCPUs (AMD EPYC), summing to 2.0 min.", "r²SCAN single point with band energies, 3 runs (8 atoms, 60 k-points, bands at 42 k-points): 13 to 20 s each on 4 vCPUs (AMD EPYC), summing to 46 s.", "Together these used 35 vCPU-minutes."]}}